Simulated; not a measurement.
{"series": "Ru(C6H6)(chd)* → Ru(C6H6)* + chd* (chd is 1,3-cyclohexadiene, C6H8) (C6H6 is benzene, C6H6) on Ru(0001)", "what_changes": "the layer that covers the face", "about": "These values are gathered from the members' own records, and the series may have further members that aren't given here. A pair of members is compared in the methods that have both. The methods disagree on it if two put it in opposite orders, each by more than any stated margin, and it's otherwise too close to tell if one is within that margin. Signs are counted likewise. A percentage is null where the mean size is within the margin. Agreement between methods doesn't show that they're right.", "quantities": [{"quantity": "the top above the free molecule, in eV", "methods_and_checks": ["Plane-wave PAW DFT. rev-vdW-DF2 made the structures and vibrations, from starts that learned potentials proposed, and r²SCAN+rVV10, optB88-vdW and RPBE are single points on those structures. optB88-vdW is close kin to rev-vdW-DF2, so their agreement shows little. RPBE has no dispersion, so it binds large fragments too weakly, to the slab and to each other. A star marks what is adsorbed. Energies are electronic, with no zero-point energy unless they say so. PET-MAD ran with D3 dispersion. A covered cell keeps its whole layer, and no barrier to getting through that is counted. Against 15 barriers of small molecules on Ru, Rh, Ir and NiAl, derived from measurements (three are those of functionals that match molecular beams, one of them RPBE), the mean absolute error was 0.41 eV (46% of the mean size) in rev-vdW-DF2, 0.50 (55%) in r²SCAN+rVV10, 0.35 (39%) in optB88-vdW and 0.16 (18%) in RPBE. On average rev-vdW-DF2 put the 7 from the gas 0.56 eV (77%) too low, the 5 splittings on the surface 0.29 eV (31%) too low and the 3 recombinations 0.28 eV (22%) too high. In rev-vdW-DF2, 29 differences between them of over 0.2 eV (0.87 on average) were 58% off, and 86% had the right sign. So rev-vdW-DF2 missed our pass mark (0.2 eV and 25%, with differences under 50% off and 85% right in sign). RPBE met it. Trends between faces are barely tested. No measured case had a halogen, a precursor or a large ligand, or was on Mo or a silicide. That check is of clean faces. Among spectators only two values were checked, water's binding among O on Ru and CO's barrier to burning among O on Rh (with 0.44 of a layer, against the measured 0.5), and the mean absolute error was 0.18 eV (20% of the mean size) in rev-vdW-DF2, 0.33 (37%) in r²SCAN+rVV10, 0.18 (21%) in optB88-vdW and 0.27 (30%) in RPBE. These are too few for a pass."], "members": [{"member": "chd*, 2 in the cell, or 1.3 a nm² (chd is 1,3-cyclohexadiene, C6H8)", "note": "On the lowest proposed path DFT couldn't converge this step's saddle, so the barrier is only an estimate, which may be too high or too low. Its own record lists doubts.", "r²SCAN+rVV10": 2.19, "optB88-vdW": 1.97, "RPBE": 4.43}, {"member": "NH*, 6 in the cell, or 3.8 a nm²", "note": "On the lowest proposed path DFT couldn't converge this step's saddle, so the barrier is only an estimate, which may be too high or too low. Its own record lists doubts.", "r²SCAN+rVV10": 2.69, "optB88-vdW": 3.02, "RPBE": 5.83}, {"member": "H*, 12 in the cell, or 7.5 a nm²", "note": "On the lowest proposed path DFT couldn't converge this step's saddle, so the barrier is only an estimate, which may be too high or too low. Its own record lists doubts.", "r²SCAN+rVV10": 1.65, "optB88-vdW": 1.69, "RPBE": 3.81}, {"member": "NH*, 12 in the cell, or 7.5 a nm²", "note": "Its own record lists doubts. ", "rev-vdW-DF2": 1.37, "r²SCAN+rVV10": 1.16, "optB88-vdW": 1.08, "RPBE": 3.11}, {"member": "O*, 12 in the cell, or 7.5 a nm²", "note": "Its own record lists doubts.", "r²SCAN+rVV10": 1.94, "optB88-vdW": 2.0, "RPBE": 4.37}, {"member": "H*, 16 in the cell, or 10.1 a nm²", "note": "On the lowest proposed path DFT couldn't converge this step's saddle, so the barrier is only an estimate, which may be too high or too low. Its own record lists doubts.", "r²SCAN+rVV10": 3.87, "optB88-vdW": 3.77, "RPBE": 6.04}]}]}